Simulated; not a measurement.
{"formula": "ZnMn2F6", "space_group": "Pnnm", "property": "refractive index and optical absorption", "method": {"name": "r²SCAN+U by independent particles, moved to HSE06's gap, without excitons, local fields, phonons or spin–orbit coupling", "program": "dft", "known_error": "We have no test on magnets, and in our tests on 54 other crystals with direct gaps over 1.2 eV, it missed the refractive index measured below the gap by 3% on average."}, "notes": ["In a magnet one shift for all transitions is crude, and those within an ion's own shell, which colour many such crystals, are missing.", "The onsets share the error of HSE06's gap. We have no test on such salts of divalent manganese, and in our tests on ten ionic halides without moments, to which it gave 4 to 6 eV, HSE06 was 1.1 to 2.6 eV narrower than the measured band gap.", "The remaining notes are on the crystal's structure and ground state.", "In our tests on five chlorides and bromides, the gap in r²SCAN with a U was up to 1.5 eV too narrow. We have tested no fluoride, whose gap may be several eV too narrow.", "r²SCAN+U can choose the wrong magnetic order, or give one to a crystal that really has none."], "structure": {"cell": {"a": 4.919, "b": 5.455, "c": 8.947}, "sites": [["Zn", "2a", 0, 0, 0], ["Mn", "4f", 0, 0.5, 0.1884], ["F", "4g", 0.1936, 0.3219, 0], ["F", "8h", 0.2237, 0.8377, 0.1657]], "relaxed_in": "r²SCAN+U (U = 1.7 eV on Mn)", "starting_structure": "a calculated one from the Alexandria database"}, "values": {"refractive_index_at_long_wavelengths": 1.48, "electronic_permittivity": 2.19, "refractive_index_at_589_nm": 1.49, "refractive_index_at_589_nm_by_polarisation": {"along a": 1.47, "along b": 1.5, "along c": 1.49}, "birefringence_at_long_wavelengths": 0.029, "birefringence_at_589_nm": 0.03, "abbe_number": 70, "onset_of_direct_absorption_at_1_per_μm_eV": 5.66, "onset_above_band_gap_eV": 0.87, "onset_of_direct_absorption_at_10_per_μm_eV": 7.14, "direct_absorption_at_589_nm_per_μm": 0, "efficiency_of_an_ideal_solar_cell_0.5_μm_thick_by_direct_absorption_percent": 0.0}, "ground_state": {"method": "r²SCAN+U", "program": "dft", "energy_above_hull_meV_per_atom": 32, "magnetic_order": "antiferromagnetic"}, "notes_on_the_results": {"notes": ["Every transition is moved up by 1.18 eV, which makes the least direct gap 4.80 eV, as in HSE06. That is also its band gap, to within 0.02 eV.", "The transition across r²SCAN+U's least direct gap, at Γ, is weak: its Kane energy 2|p|²/m is 0.03 eV, as a mean over polarisations (0.10 along a, 0.00 along b and 0.00 along c). The first transition at that point whose mean Kane energy is 1 eV or more lies 3.00 eV higher.", "Direct absorption that is under 1 per μm, but can still matter in a thick piece, begins at the least direct gap of 4.80 eV.", "The polarisations' onsets lie close together: their spread, from where one reaches 1 per μm to where all do, is 0.07 eV.", "Up to 12 eV, the mean ε₂, smoothed by 0.1 eV, has peaks of 0.61 at 7.3 eV, 1.7 at 10.3 eV and 1.8 at 11.2 eV.", "The remaining notes are on the crystal's structure and ground state.", "Another structure of this formula, one from Alexandria in space group P4_2/mnm, lies 29 meV per atom below the crystal."]}, "run_times": {"this_property": ["HSE06 single point with band energies (18 atoms, 24 k-points, bands at 5 k-points, spin-polarised): 37 s on 16 vCPUs (AMD EPYC).", "r²SCAN+U single point with independent-particle optics (18 atoms, 150 k-points, 75-point k-mesh for the optics, 157 bands, k·p interpolation between the k-points, spin-polarised): 54 s on 16 vCPUs (AMD EPYC).", "r²SCAN+U single point with independent-particle optics (18 atoms, 150 k-points, 1 k-point for the optics, 51 empty bands, spin-polarised): 48 s on 16 vCPUs (AMD EPYC).", "Together these used 37 vCPU-minutes."]}}